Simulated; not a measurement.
{"material": "amorphous SiO₂/largely crystalline HfO₂ with an oxide layer of 75% U and 25% Be", "family": "dipole layers between amorphous silica and largely crystalline hafnia", "design": {"dopant": "Be", "codopant": "U", "share": 75}, "added_cations_1e14_per_cm2": {"Be": 1.81, "U": 5.44}, "method": "Learned potentials made this structure. NEP89 quenched the two films, and PET-MAD relaxed them, and then, with every mass set to 25 u, melted the middle of the stack at 5000 K, held it at 3200 K for 4.5 ps, cooled it to 1400 K in 9 ps and then to 100 K, and relaxed it. r²SCAN at 500 eV (PAW, Γ point, dipole correction) then relaxed it for up to 12 steps, towards 0.12 eV/Å. Atoms tagged 0 stayed where the potentials put them, and those tagged 2 moved as one body. The undoped stacks' and crystalline oxides' values were calculated beforehand in the DFT code, with the same PAW files. A threshold shift is the vacuum step of a blank, which is the same stack with a layer of HfO₂, less this stack's.", "check_against_measurements": "This method missed its check: for six elements, differences between mean shifts were 0.32 V off, where 0.25 was allowed and predicting no change gives 0.44. That supports a large change's direction, and not its size. The other quantities are unchecked. No measured shift was compared for Be. No measured shift was compared for U.", "limits": "There is no silicon channel, gate metal or fixed charge, and the layer was put at the interface by hand. The potentials have no explicit long-range electrostatics. PET-MAD's energies favour large dipoles more than r²SCAN's do, so it probably exaggerates differences between layers. The slab's free faces can set its gap. The melt's height is fixed by an assumed volume for each oxide, which the added thickness mostly repeats.", "note": "This is one small glass. Its step scatters from glass to glass by 0.6 to 1.2 V, depending on the layer, so only the mean of many is a prediction. A state's shares are as the DFT code divides it among the atoms, and another division would give other shares.", "zero_of_the_shifts": "The blank only adds HfO₂ to HfO₂, which should shift nothing, yet its vacuum step lies 0.26 ± 0.05 V from that of the stack with no layer, for an unknown cause. So the zero of these shifts is unsure by about that much, and those from the blank were mostly more negative than the measured ones. This layer's mean shift is negative from the blank and positive from the stack with no layer, so the calculation doesn't show which way it moves a threshold.", "threshold_shift_of_all_cells_V": {"mean": -0.044, "standard_error": 0.062, "cells": 123, "mean_from_the_stack_with_no_layer": 0.228}, "r2SCAN": {"vacuum_step_hafnia_less_silica_eV": -2.175, "slab_gap_eV": 1.434, "highest_filled_state_shares": {"O": 0.88, "Si": 0.03, "Hf": 0.0, "Be": 0.01, "U": 0.08}, "lowest_empty_state_shares": {"O": 0.12, "Si": 0.0, "Hf": 0.0, "Be": 0.0, "U": 0.88}, "threshold_shift_V": 1.224, "largest_force_left_eV_per_angstrom": 0.088, "dopants": {"Be": {"effective_coordination_number": 2.96, "oxygen_bond_angstrom": 1.552, "share_of_its_oxygens_on_Si": 0.33, "share_of_its_oxygens_on_Hf": 0.5}, "U": {"effective_coordination_number": 4.34, "oxygen_bond_angstrom": 2.007, "share_of_its_oxygens_on_Si": 0.15, "share_of_its_oxygens_on_Hf": 0.67}}, "Si_O_Si_bridges": 43, "oxygens_on_one_Si": 11, "O_O_bonds": 0}, "structure_from_the_learned_potentials": {"cell_angstrom": [10.5, 10.5, 30.0], "elements": "O O O O Si O O Si O O O Si O O Si O O Si O O O O O O O O O O Si O Si O Si O O Si O Si O O O O Si O Si O O Si O O Si Si Si O O Si O O O O O Si Si O Si Si O Si Si Si O O O O O O O O O O Hf Hf Hf Hf Hf O Hf O O Hf Hf O O O O O O O O Hf O O O Hf Hf O Hf O O Hf Hf O Hf O O Hf O O O O O O Hf O O Hf Hf Hf O O Hf Hf Hf O Hf O O O O O O O O O Be O U O U O O O O O O O U O O U U O O Be O U O O O O O O", "tags": "0100001010110000100011001011011001110111011010101010100011111110001101102121212122212111221212222211221212211112222121111221121121112222111112211111111111111111111111111111", "positions_angstrom": [[1.927, 1.31, 7.782], [0.823, 5.675, 11.97], [3.949, 4.829, 6.011], [0.362, 1.265, 5.661], [1.901, 1.433, 6.149], [4.692, 8.739, 5.527], [8.004, 9.397, 12.662], [2.369, 4.428, 6.141], [5.515, 8.365, 14.459], [0.579, 6.617, 7.585], [2.727, 3.787, 11.547], [7.217, 6.368, 11.021], [9.398, 4.539, 7.362], [5.057, 4.369, 8.212], [8.849, 8.543, 6.206], [2.846, 0.21, 5.635], [3.597, 1.317, 11.204], [0.757, 1.27, 8.898], [10.086, 7.746, 5.485], [2.122, 8.178, 6.006], [5.831, 7.697, 20.211], [3.362, 6.283, 11.741], [7.41, 8.107, 5.574], [7.438, 3.297, 8.587], [5.463, 2.707, 10.192], [5.612, 6.641, 6.82], [4.636, 8.063, 9.854], [2.182, 8.345, 10.62], [5.364, 5.053, 6.781], [10.321, 2.826, 14.083], [5.152, 1.206, 10.657], [6.166, 9.104, 7.645], [8.04, 3.655, 7.11], [8.086, 2.945, 18.548], [10.477, 5.074, 9.642], [8.67, 8.49, 9.399], [9.86, 1.13, 8.094], [0.758, 9.084, 10.718], [6.398, 0.741, 11.62], [1.306, 2.426, 9.887], [2.357, 2.89, 5.587], [8.236, 9.962, 10.067], [10.055, 5.045, 11.194], [6.804, 4.389, 6.3], [2.32, 5.156, 12.327], [1.598, 4.3, 7.596], [3.476, 3.238, 15.69], [5.981, 8.136, 6.337], [9.034, 1.183, 12.109], [1.528, 5.65, 5.386], [7.916, 0.088, 11.582], [9.491, 1.085, 6.507], [6.118, 3.893, 9.359], [8.904, 10.156, 6.055], [3.611, 9.394, 7.833], [0.962, 7.053, 6.067], [4.192, 8.64, 12.422], [10.114, 8.144, 10.049], [7.529, 7.445, 9.838], [0.836, 10.44, 9.829], [8.67, 5.792, 11.46], [10.18, 2.256, 12.558], [9.484, 9.52, 19.548], [8.875, 8.168, 7.781], [4.966, 9.235, 8.724], [0.256, 5.11, 8.1], [10.1, 3.956, 16.702], [2.26, 2.277, 11.221], [3.306, 9.262, 6.233], [3.606, 7.814, 11.149], [5.184, 0.15, 9.449], [8.444, 2.309, 6.287], [2.603, 6.58, 24.552], [2.666, 2.684, 20.584], [2.599, 1.331, 24.555], [4.411, 7.362, 16.622], [6.101, 9.02, 24.61], [2.808, 7.602, 19.824], [4.348, 1.37, 22.6], [9.768, 9.357, 17.811], [9.602, 5.209, 23.08], [4.351, 2.623, 24.185], [0.852, 7.872, 24.182], [6.392, 7.398, 15.948], [7.85, 7.873, 24.182], [4.316, 9.995, 19.414], [2.378, 9.47, 19.315], [9.712, 2.683, 20.613], [7.85, 1.373, 22.6], [0.851, 2.622, 24.183], [0.956, 1.748, 20.581], [2.602, 9.02, 24.614], [9.424, 1.398, 16.978], [0.853, 4.094, 22.794], [0.847, 1.371, 22.598], [2.602, 3.772, 24.612], [9.6, 6.577, 24.552], [7.848, 6.622, 22.598], [0.369, 6.06, 18.618], [6.263, 9.468, 19.351], [6.099, 6.579, 24.552], [9.601, 3.768, 24.606], [2.521, 5.44, 20.984], [2.604, 10.459, 23.086], [4.749, 1.852, 16.63], [6.101, 1.33, 24.555], [6.101, 5.209, 23.081], [7.805, 5.651, 18.726], [6.145, 5.265, 20.9], [7.728, 6.594, 20.511], [4.26, 1.494, 20.292], [7.851, 9.346, 22.794], [6.101, 10.459, 23.085], [9.602, 9.017, 24.606], [6.102, 3.771, 24.609], [6.376, 4.117, 18.789], [4.349, 6.62, 22.595], [7.926, 8.694, 15.401], [8.33, 8.394, 19.92], [5.754, 3.514, 17.027], [5.488, 5.531, 15.246], [4.351, 4.093, 22.795], [4.351, 7.871, 24.182], [2.075, 5.15, 16.664], [3.883, 1.862, 18.351], [7.852, 2.623, 24.183], [7.995, 1.706, 20.353], [1.188, 3.554, 15.314], [4.351, 9.344, 22.796], [0.43, 8.617, 19.924], [0.94, 6.649, 20.473], [4.308, 6.292, 20.329], [9.603, 10.458, 23.083], [0.855, 9.345, 22.796], [2.602, 5.208, 23.082], [7.851, 4.095, 22.793], [6.047, 2.643, 20.145], [2.471, 0.163, 20.983], [9.648, 0.093, 20.871], [10.437, 7.223, 16.005], [4.652, 5.327, 18.633], [9.601, 1.326, 24.555], [0.85, 6.62, 22.598], [9.596, 5.843, 20.968], [9.195, 2.873, 17.439], [6.388, 7.001, 12.221], [7.676, 0.023, 16.55], [6.267, 0.24, 20.951], [9.653, 8.794, 13.939], [6.639, 1.16, 15.446], [2.282, 9.412, 17.302], [6.763, 8.586, 17.543], [6.433, 5.123, 10.33], [1.01, 0.639, 18.837], [6.058, 0.514, 17.735], [8.145, 0.13, 19.025], [3.386, 8.848, 14.995], [4.002, 0.084, 15.429], [9.534, 10.484, 14.965], [9.521, 6.11, 17.206], [0.651, 0.11, 16.737], [1.346, 9.488, 14.963], [2.232, 4.72, 13.922], [5.571, 8.056, 12.911], [9.572, 7.09, 13.469], [3.86, 5.291, 16.128], [7.948, 6.026, 16.079], [9.848, 3.511, 11.609], [1.538, 1.71, 16.066], [0.389, 9.339, 12.273], [2.83, 7.159, 14.619], [1.212, 1.694, 12.318]]}, "structure_after_r2SCAN": {"cell_angstrom": [10.5, 10.5, 30.0], "elements": "O O O O Si O O Si O O O Si O O Si O O Si O O O O O O O O O O Si O Si O Si O O Si O Si O O O O Si O Si O O Si O O Si Si Si O O Si O O O O O Si Si O Si Si O Si Si Si O O O O O O O O O O Hf Hf Hf Hf Hf O Hf O O Hf Hf O O O O O O O O Hf O O O Hf Hf O Hf O O Hf Hf O Hf O O Hf O O O O O O Hf O O Hf Hf Hf O O Hf Hf Hf O Hf O O O O O O O O O Be O U O U O O O O O O O U O O U U O O Be O U O O O O O O", "tags": "0100001010110000100011001011011001110111011010101010100011111110001101102121212122212111221212222211221212211112222121111221121121112222111112211111111111111111111111111111", "positions_angstrom": [[1.927, 1.31, 7.782], [0.839, 5.648, 11.976], [3.949, 4.829, 6.011], [0.362, 1.265, 5.661], [1.901, 1.433, 6.149], [4.692, 8.739, 5.527], [8.088, 9.373, 12.59], [2.369, 4.428, 6.141], [5.654, 8.459, 14.324], [0.579, 6.617, 7.585], [2.748, 3.763, 11.547], [7.235, 6.341, 10.987], [9.398, 4.539, 7.362], [5.057, 4.369, 8.212], [8.849, 8.543, 6.206], [2.846, 0.21, 5.635], [3.63, 1.299, 11.226], [0.757, 1.27, 8.898], [10.086, 7.746, 5.485], [2.122, 8.178, 6.006], [6.059, 7.699, 20.033], [3.389, 6.266, 11.676], [7.41, 8.107, 5.574], [7.438, 3.297, 8.587], [5.479, 2.695, 10.192], [5.612, 6.641, 6.82], [4.674, 8.036, 9.827], [2.211, 8.304, 10.54], [5.364, 5.053, 6.781], [10.387, 2.837, 14.068], [5.18, 1.2, 10.663], [6.166, 9.104, 7.645], [8.04, 3.655, 7.11], [8.254, 2.96, 18.37], [10.524, 5.053, 9.647], [8.678, 8.484, 9.378], [9.86, 1.13, 8.094], [0.795, 9.045, 10.624], [6.444, 0.732, 11.612], [1.315, 2.403, 9.906], [2.357, 2.89, 5.587], [8.269, 9.97, 10.028], [10.075, 5.018, 11.18], [6.804, 4.389, 6.3], [2.355, 5.155, 12.276], [1.598, 4.3, 7.596], [3.697, 3.297, 15.489], [5.981, 8.136, 6.337], [9.085, 1.161, 12.109], [1.528, 5.65, 5.386], [7.962, 0.093, 11.535], [9.491, 1.085, 6.507], [6.117, 3.886, 9.346], [8.904, 10.156, 6.055], [3.611, 9.394, 7.833], [0.962, 7.053, 6.067], [4.209, 8.625, 12.365], [10.119, 8.113, 10.026], [7.543, 7.445, 9.836], [0.852, 10.417, 9.794], [8.671, 5.727, 11.408], [10.226, 2.242, 12.552], [9.705, 9.51, 19.325], [8.875, 8.168, 7.781], [4.966, 9.235, 8.724], [0.256, 5.11, 8.1], [10.23, 4.092, 16.588], [2.29, 2.251, 11.218], [3.306, 9.262, 6.233], [3.628, 7.785, 11.084], [5.19, 0.132, 9.472], [8.444, 2.309, 6.287], [2.828, 6.584, 24.31], [2.881, 2.682, 20.338], [2.824, 1.335, 24.313], [4.576, 7.422, 16.459], [6.326, 9.024, 24.368], [3.027, 7.607, 19.593], [4.573, 1.375, 22.358], [9.964, 9.343, 17.6], [9.826, 5.213, 22.838], [4.576, 2.628, 23.942], [1.077, 7.877, 23.94], [6.538, 7.422, 15.747], [8.075, 7.877, 23.94], [4.538, 9.984, 19.158], [2.609, 9.461, 19.075], [9.932, 2.68, 20.367], [8.075, 1.377, 22.358], [1.076, 2.627, 23.941], [1.174, 1.751, 20.347], [2.826, 9.025, 24.372], [9.656, 1.491, 16.842], [1.077, 4.098, 22.552], [1.072, 1.376, 22.356], [2.826, 3.776, 24.37], [9.824, 6.581, 24.31], [8.073, 6.627, 22.356], [0.535, 6.202, 18.347], [6.476, 9.443, 19.138], [6.324, 6.584, 24.31], [9.826, 3.773, 24.364], [2.734, 5.449, 20.736], [2.828, 10.463, 22.843], [4.959, 1.898, 16.385], [6.326, 1.335, 24.313], [6.326, 5.214, 22.839], [8.007, 5.676, 18.478], [6.365, 5.258, 20.645], [7.947, 6.592, 20.29], [4.472, 1.489, 20.065], [8.075, 9.35, 22.552], [6.326, 10.464, 22.843], [9.826, 9.021, 24.364], [6.326, 3.775, 24.367], [6.559, 4.122, 18.596], [4.574, 6.625, 22.353], [8.054, 8.728, 15.212], [8.563, 8.378, 19.696], [5.964, 3.547, 16.813], [5.625, 5.586, 15.059], [4.576, 4.098, 22.553], [4.575, 7.876, 23.94], [2.266, 5.135, 16.59], [4.136, 1.878, 18.117], [8.076, 2.628, 23.941], [8.199, 1.71, 20.136], [1.294, 3.605, 15.229], [4.576, 9.348, 22.554], [0.658, 8.634, 19.716], [1.155, 6.659, 20.235], [4.518, 6.309, 20.106], [9.827, 10.463, 22.841], [1.08, 9.35, 22.554], [2.826, 5.213, 22.84], [8.075, 4.1, 22.551], [6.239, 2.644, 19.949], [2.696, 0.162, 20.736], [9.866, 0.1, 20.622], [10.58, 7.29, 15.713], [4.855, 5.366, 18.388], [9.826, 1.331, 24.313], [1.075, 6.624, 22.356], [9.82, 5.829, 20.72], [9.376, 2.957, 17.293], [6.429, 6.988, 12.196], [7.914, 0.086, 16.361], [6.483, 0.243, 20.714], [9.74, 8.741, 13.802], [6.91, 1.246, 15.253], [2.46, 9.378, 17.056], [6.985, 8.532, 17.366], [6.414, 5.118, 10.319], [1.243, 0.63, 18.599], [6.273, 0.486, 17.473], [8.338, 0.122, 18.796], [3.54, 8.91, 14.866], [4.193, 0.142, 15.268], [9.652, 10.491, 14.936], [9.643, 6.25, 17.004], [0.849, 0.16, 16.52], [1.53, 9.702, 14.756], [2.328, 4.792, 13.889], [5.624, 8.083, 12.8], [9.51, 7.052, 13.32], [4.022, 5.323, 15.982], [8.151, 6.076, 15.831], [9.885, 3.483, 11.6], [1.759, 1.812, 15.996], [0.456, 9.291, 12.197], [2.894, 7.241, 14.55], [1.252, 1.665, 12.327]]}, "run_times": ["melt and quench of 2 cells with the learned potential PET-MAD, 64 runs (172 atoms): 2,895 to 4,950 s each on 4 vCPUs (AMD EPYC, Intel Xeon).", "r²SCAN relaxation, 128 runs (172 atoms): 465 to 4,455 s each on 16 vCPUs (AMD EPYC, Intel Xeon).", "HSE06 single point, 4 runs (172 atoms): 569 to 924 s each on 16 vCPUs (AMD EPYC)."]}